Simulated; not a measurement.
{"formula": "HgGa4As4Se", "space_group": "R3m", "property": "surface energy and band edges", "of": {"face": "(1 0 -1 1)", "terminations": ["half a plane of As, with Ga at 0.17 Å and Se at 0.71 Å beneath it as cut", "half a plane of As, with Hg at 0.54 Å beneath it as cut"]}, "method": {"name": "r²SCAN+rVV10 on a slab", "program": "dft"}, "notes": ["The cut leaves half of one plane on each side, and a face that ends in a whole plane can have very different values.", "The cut breaks 7.4 Ga–As (2.45 to 2.46 Å) and 3.0 Hg–Se (2.68 Å) bonds per nm², for the two new faces together.", "The slab's two sides differ, so its energy and stress are their means, and any pair of numbers is in the order of the terminations.", "The slab is bare and stoichiometric. A learned potential (PET-OMat) chose its cut.", "The values leave out spin–orbit coupling.", "The remaining notes are on the crystal's structure and ground state.", "Without spin–orbit coupling, a narrow gap in r²SCAN+rVV10 of a compound of Sb, Te, Hg or Tl can be too wide as well as too narrow.", "With spin–orbit coupling a gap in r²SCAN+rVV10 is usually too narrow, so it needn't be nearer the real one than the gap without."], "caution": "Some of these results are doubtful; see the notes after them.", "structure": {"cell": {"a": 4.026, "c": 50.365}, "sites": [["Hg", "3a", 0, 0, 0], ["Ga", "3a", 0, 0, 0.1949], ["Ga", "3a", 0, 0, 0.3992], ["Ga", "3a", 0, 0, 0.5925], ["Ga", "3a", 0, 0, 0.7971], ["As", "3a", 0, 0, 0.0503], ["As", "3a", 0, 0, 0.2436], ["As", "3a", 0, 0, 0.4479], ["As", "3a", 0, 0, 0.8457], ["Se", "3a", 0, 0, 0.6402]], "relaxed_in": "r²SCAN+rVV10", "starting_structure": "a calculated one, made by putting other elements into a structure from the Materials Project or the Crystallography Open Database and relaxing it with the learned potential PET-OMat", "slab": {"atoms": 100, "thickness_A": 17.4, "surface_cell": {"a": 8.05, "b": 16.95, "gamma": 96.8}}}, "values": {"mean_surface_energy_J_per_m2": null, "ionisation_energy_eV": null, "electron_affinity_eV": null}, "ground_state": {"method": "r²SCAN+rVV10", "program": "dft", "energy_above_hull_meV_per_atom": 17, "magnetic_order": "none"}, "notes_on_the_results": {"notes": ["As cut, the slab seems to have an electric field inside, from a polar cut or from charge that passes between its sides, and it wasn't relaxed. Another termination of this face needn't have one. Such a field tilts a slab's levels, and makes its energy depend on its thickness. So its figures are unreliable, and none is given as a value."], "on_the_method": {"known_error": "None applies, since it gives no value."}}, "run_times": {"this_property": ["The learned potential PET-OMat, first guess at the structure, which DFT may not use (10 atoms): 8 s on 4 vCPUs (AMD EPYC).", "The learned potential PET-OMat, screening and relaxations of candidate slabs, 4 runs (at most 128 atoms): from 34 s (1 face) to 4.7 min (14 faces) on 16 vCPUs, summing to 7.8 min.", "r²SCAN+rVV10 relaxation in a fixed cell, 7 runs (cell with vacuum): from 41 s (20 atoms, 54 k-points, 4 steps) to 3.5 min (90 atoms, 8 k-points, 7 steps) on 16 vCPUs (AMD EPYC), summing to 15 min.", "r²SCAN+rVV10 single point, 27 runs: from 12 s (10 atoms, 119 k-points) to 8.9 min (100 atoms, 28 k-points, cell with vacuum) on 16 vCPUs (AMD EPYC), summing to 69 min.", "r²SCAN+rVV10 single point, 2 runs: 29 s (20 atoms, 15 k-points, cell with vacuum) and 60 s (10 atoms, 170 k-points) on 4 vCPUs (AMD EPYC).", "r²SCAN+rVV10 single point (180 atoms, 14 k-points, cell with vacuum): 11 min on 32 vCPUs (Intel Xeon).", "r²SCAN+rVV10 single point with band energies, 2 runs (90 atoms, cell with vacuum): 4.8 min (7 k-points, bands at 15 k-points) and 6.0 min (10 k-points, bands at 17 k-points) on 16 vCPUs (AMD EPYC).", "r²SCAN+rVV10 single point with band energies (10 atoms, 100 k-points, bands at 1 k-point): 16 s on 4 vCPUs (AMD EPYC).", "HSE06 single point, 4 runs: from 28 s (10 atoms, 100 k-points) to 5.7 min (60 atoms, 4 k-points, cell with vacuum) on 16 vCPUs (AMD EPYC), summing to 11 min.", "Together these used 36 vCPU-hours.", "These runs were for 7 cuts of its faces together."]}}